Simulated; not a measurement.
{"formula": "RbCuPuTe2Se", "space_group": "P2_1/m", "property": "orbital make-up of the electronic states", "method": {"name": "r²SCAN+rVV10, with Löwdin's projections of the states", "program": "our DFT code", "known_error": "In our tests on 61 crystals, our DFT code and VASP agreed within 0.05 eV on a centre and 1 point on a share nine times in ten, but another choice of orbitals often changes a share by 10 to 60% of itself, and typically moves a centre by 0.1 eV, or by 0.3 for an early metal's d and 0.7 for a metal's p."}, "notes": ["Our DFT code projects the states on free atoms' orbitals, made orthogonal by Löwdin's method, and our own script averages over energy, so counts and shares are approximate.", "A shell's centre is the mean energy of the middle 80% of its filled states, over all its element's atoms, and its marks are the means around their 10% and 90% points. Its count includes its share of the bonds, so a formally empty shell has one too.", "In reality the 5f states of Pu are much changed by spin–orbit coupling and by correlation, which are left out, so their figures are only a rough guide.", "Densities of states are of both spins, and are converged to about 5%, except beside narrow peaks and in dips. Those at the Fermi level are averaged over about 0.1 eV, so beside a steep edge they take in its tail.", "The empty d shell of Rb isn't projected on, though those of Ca, Sr and Ba are. So the other atoms' figures take in part of that weight, and can read up to about a fifth higher than they would beside one of those three.", "The rest of the states lies in shells that aren't named, such as most elements' outer s, or in no orbital, as between the atoms. Most metals' empty p shells aren't projected on, so their neighbours' counts and shares take in part of that weight.", "The d shell of Pu is wide enough to take in part of the neighbours' states, so its weight in the filled states and at the Fermi level can be too high.", "These states are calculated without spin–orbit coupling, which would split Rb 4p, Se 4p and Te 5p.", "The remaining notes are on the crystal's structure and ground state.", "A partly filled 5f shell has several states in r²SCAN, and a calculation can end in one that is up to 0.1 eV per atom above the lowest, with another gap and another ranking of the magnetic orders. In our tests, r²SCAN's volumes for metals with moments on plutonium ran from 6% too small to 10% too large.", "The ground state's moments on plutonium are the spins alone, without the orbital moments that spin–orbit coupling brings. The real moments on plutonium, and their order, may be quite different, and in many such metals they vanish.", "DFT can miss strong correlation in the 5f bands of plutonium, so the real states at the Fermi level may be quite different.", "r²SCAN+rVV10 can give a metal moments that are too large, or that the real one lacks, and can choose the wrong order."], "caution": "The crystal's structure or ground state is in some doubt; see the notes after the results.", "structure": {"cell": {"a": 9.559, "b": 4.188, "c": 10.24, "beta": 109.43}, "sites": [["Rb", "2e", 0.2673, 0.25, 0.2557], ["Cu", "2e", 0.4253, 0.25, 0.9112], ["Pu", "2e", 0.8265, 0.25, 0.3511], ["Te", "2e", 0.405, 0.25, 0.6469], ["Te", "2e", 0.7119, 0.25, 0.0343], ["Se", "2e", 0.9654, 0.25, 0.6453]], "relaxed_in": "r²SCAN+rVV10", "starting_structure": "a calculated one from the Open Quantum Materials Database"}, "values": {"filled_shells": {"Rb 4p": {"electrons_per_atom": 6.0, "centre_eV": -11.3, "lower_mark_eV": -11.6, "upper_mark_eV": -10.9}, "Cu 3d": {"electrons_per_atom": 9.8, "centre_eV": -2.39, "lower_mark_eV": -3.4, "upper_mark_eV": -1.0}, "Pu 6d": {"electrons_per_atom": 2.3, "centre_eV": null, "lower_mark_eV": null, "upper_mark_eV": -1.1}, "Pu 5f": {"electrons_per_atom": 5.2, "centre_eV": -1.35, "lower_mark_eV": -2.3, "upper_mark_eV": -0.5}, "Te 5s": {"electrons_per_atom": 1.7, "centre_eV": -10.71, "lower_mark_eV": -11.6, "upper_mark_eV": -8.3}, "Te 5p": {"electrons_per_atom": 4.6, "centre_eV": -2.19, "lower_mark_eV": -4.1, "upper_mark_eV": -0.6}, "Se 4p": {"electrons_per_atom": 4.5, "centre_eV": -2.56, "lower_mark_eV": -3.6, "upper_mark_eV": -1.4}}, "states_at_the_fermi_level_per_eV_per_atom": 0.4, "mean_states_per_eV_per_atom_in_ranges_from_the_fermi_level": {"−1.5 to 0 eV": 1.0, "−0.3 to 0 eV": 0.21, "0 to 0.3 eV": 0.67, "0 to 1.5 eV": 0.33}, "shares_at_the_fermi_level_percent": {"Pu 5f": 62, "Te 5p": 22, "Cu 3d": 9, "Pu 6d": 3, "Se 4p": 2, "the rest": 2}, "states_at_the_fermi_level_per_eV_per_atom_of_its_element": {"Cu 3d": 0.21, "Pu 6d": 0.072, "Pu 5f": 1.5, "Te 5s": 0.004, "Te 5p": 0.26, "Se 4p": 0.053}}, "ground_state": {"method": "r²SCAN+rVV10", "program": "our DFT code", "energy_above_hull_meV_per_atom": 27, "magnetic_order": "antiferromagnetic", "kind_of_order_is_decided_in_this_method": false}, "notes_on_the_results": {"notes": ["Part of Pu 6d lies far down, among the s bands, which pull its lower mark down to −11.8 eV, and can pull its centre too, which comes out at −3.92 eV, so neither is given as a value.", "Energies are from the Fermi level, and states are counted down to −12 eV, or −17 for Rb 4p, Pu 6d, Te 5s, Te 5p and Se 4p. A shell may have gaps between its marks, so its centre is a mean and needn't be a level. Weight in a distant band can pull a mark far out, and the centre too.", "Within 1.5 eV of the Fermi level the density of states, per eV and atom and averaged over about 0.1 eV, is highest (1.52) at the lower end of that range. Unaveraged, it is under 0.002, as in a gap or a very light band, from about +1.32 to +1.52 eV.", "The remaining notes are on the crystal's structure and ground state.", "The magnetic order is undecided, since the lowest states are too close to rank with confidence."]}, "run_times": {"this_property": ["Our DFT code, r²SCAN+rVV10 single point with density of states (24 atoms, 108 k-points, 448-point k-mesh for the density of states, spin-polarised): 15 min on 16 vCPUs (Intel Xeon)."]}}